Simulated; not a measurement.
{"formula": "BaPd2SnSb", "space_group": "P2_1/m", "property": "relaxed structure and formation energy", "method": {"name": "r²SCAN", "program": "dft", "known_error": "On compounds other than oxides and halides in our tests, it missed measured formation enthalpies by 0.06 eV per atom and volumes by 1.6% on average. Its competing phases and elements may have used any of our builds. Put on one zero, their energies agreed within 0.13 meV per atom in nine of ten, but about one magnetic run in fifty ended in another state."}, "notes": ["A learned potential took the relaxation's first steps, and DFT finished it. No distortion of lower symmetry was looked for, except any that an order of spins or orbitals brings, so the crystal may be unstable against one.", "The values with spin–orbit coupling rest on a further run, with no atom moved. All the others leave it out.", "The hull is built from a list of measured and predicted phases of these elements, in the same method. Most of those were relaxed by a learned potential and then loosely by DFT, which in a few left the potential's cell as it was.", "In our tests the cohesive energies of 22 transition metals missed by 0.4 eV per atom on average, and a compound carries its elements' errors in proportion.", "The states at the Fermi level are averaged over about 0.1 eV.", "A label such as Pd1 counts that element's sites, in the structure's order.", "Our list of phases has no other structure of this formula, so none was compared.", "r²SCAN puts grey tin, the reference for Sn, about 0.1 eV per atom too far below white tin, the metal (against the real difference in Mehl et al., arXiv:2010.07168). So a metal's formation energy can be about 0.1 eV too high for each Sn atom, as our fit to measured intermetallics also finds, with a wide scatter. That changes its energy above the hull only where elemental Sn is a competing phase."], "values": {"formation_energy_eV_per_atom": -0.831, "energy_above_hull_meV_per_atom": 0, "cohesive_energy_eV_per_atom": 4.04, "band_gap_eV": 0.0, "states_at_fermi_level_per_eV_per_atom": 0.51, "unenhanced_sommerfeld_coefficient_mJ_per_K2_per_mol_of_atoms": 1.19, "density_g_per_cm3": 8.05, "volume_Å3_per_atom": 24.38, "magnetic_order": "none", "formation_energy_with_spin_orbit_eV_per_atom": -0.827, "band_gap_with_spin_orbit_eV": 0.0, "states_at_fermi_level_with_spin_orbit_per_eV_per_atom": 0.51, "dimensions_of_bonding": 3, "is_polar": false, "nearest_neighbours_Å": {"Pd–Sb": 2.68, "Pd–Sn": 2.74, "Ba–Pd": 3.41}, "neighbours": {"Ba": "8 Pd at 3.41 to 3.69 Å, 4 Sb (2 at 3.56 and 2 at 3.62 Å) and 4 Sn (3 at 3.67 and 1 at 3.68 Å) [1 more Sb at 4.00 Å]", "Pd1": "1 Sb at 2.74 Å, 4 Sn (3 at 2.74 and 1 at 2.75 Å) and 4 Ba (2 at 3.62 and 2 at 3.63 Å)", "Pd2": "4 Sb (1 at 2.68, 2 at 2.72 and 1 at 2.76 Å), 2 Pd at 3.13 Å and 4 Ba (1 at 3.41, 2 at 3.56 and 1 at 3.69 Å) [2 more Pd at 3.56 Å]", "Sn": "4 Pd (3 at 2.74 and 1 at 2.75 Å), 4 Sn (2 at 3.33 and 2 at 3.34 Å) and 4 Ba (3 at 3.67 and 1 at 3.68 Å) [distorted cuboctahedron]", "Sb": "5 Pd at 2.68 to 2.76 Å and 4 Ba (2 at 3.56 and 2 at 3.62 Å) [1 more Ba at 4.00 Å]"}, "lowest_mixture_of_other_formulas": [{"formula": "BaPdSb", "space_group": "P-6m2", "share_of_atoms": 0.6, "formation_energy_eV_per_atom": -1.031, "structure_is_by_analogy": true}, {"formula": "PdSn", "space_group": "Pnma", "share_of_atoms": 0.4, "formation_energy_eV_per_atom": -0.503, "structure_is_from": "the Materials Project"}], "energy_above_that_mixture_meV_per_atom": -11}, "structure": {"cell": {"a": 4.73, "b": 4.713, "c": 10.936, "beta": 90.69}, "sites": [["Ba", "2e", 0.2449, 0.25, 0.243], ["Pd", "2e", 0.2538, 0.25, 0.6275], ["Pd", "2e", 0.7823, 0.25, 0.0008], ["Sn", "2e", 0.7507, 0.25, 0.5001], ["Sb", "2e", 0.2695, 0.25, 0.8777]], "relaxed_in": "r²SCAN", "before_relaxation": {"source": "a calculated one from the Open Quantum Materials Database", "space_group": "P2_1/m", "cell": {"a": 4.766, "b": 4.747, "c": 10.925, "beta": 90.82}, "sites": [["Ba", "2e", 0.2446, 0.25, 0.2429], ["Pd", "2e", 0.2554, 0.25, 0.6286], ["Pd", "2e", 0.783, 0.25, 0.0004], ["Sn", "2e", 0.7509, 0.25, 0.5002], ["Sb", "2e", 0.2715, 0.25, 0.8784]]}}, "notes_on_the_results": {"notes": ["The formation energy is relative to bcc Ba, fcc Pd (ferromagnetic in r²SCAN, unlike the real metal; the moments lower that metal by about 10 meV per Pd atom), grey Sn and rhombohedral Sb.", "The relaxed crystal is itself among the listed phases, one from OQMD.", "No lower state came from starting with parallel or opposed spins."]}, "run_times": {"relaxation_and_ground_state": ["The learned potential PET-MAD, first guess at the structure, which DFT may not use (10 atoms): 10 s on 4 vCPUs (AMD EPYC).", "r²SCAN single point, 3 runs (10 atoms): from 14 s (40 k-points, spin-polarised) to 14 s (144 k-points, light settings) on 4 vCPUs (AMD EPYC), summing to 42 s.", "r²SCAN single point, 9 runs: from 6 s (10 atoms, 128 k-points, spin-polarised, light settings) to 16 s (20 atoms, 72 k-points, spin-polarised, light settings) on 16 vCPUs (AMD EPYC), summing to 1.8 min.", "r²SCAN relaxation, 2 runs (10 atoms): 15 s (168 k-points, 6 steps) and 21 s (384 k-points, 4 steps) on 16 vCPUs (AMD EPYC).", "r²SCAN single point with band energies (10 atoms, 196 k-points, bands at 232 k-points): 13 s on 16 vCPUs (AMD EPYC).", "r²SCAN single point with density of states (10 atoms, 72 k-points, 576-point k-mesh for the density of states): 13 s on 16 vCPUs (AMD EPYC).", "r²SCAN+SOC single point with density of states (10 atoms, 72 k-points, 576-point k-mesh for the density of states): 33 s on 16 vCPUs (AMD EPYC).", "Together these used 58 vCPU-minutes."]}}